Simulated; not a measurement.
{"formula": "LuBO3", "space_group": "R-3c", "property": "lattice thermal conductivity", "of": {"temperature_K": 300}, "method": {"name": "the phonons' Boltzmann equation with three-phonon, four-phonon and isotope scattering, and wave-like tunnelling between branches, on forces from r²SCAN", "program": "The DFT code, phono3py 4.13 and FourPhonon 1.3, with our own scripts for the force constants", "known_error": "In our test of r²SCAN near 300 K on 44 crystals that are bonded in three dimensions, it lay typically 13% above single crystals' measured values and 50% above polycrystals', and one in ten was off by a factor of 2."}, "notes": ["The conductivity is a mean over directions, for the perfect lattice as it is at 0 K, whether or not that survives to this temperature.", "The force constants were fitted to the forces in 96 randomly displaced supercells, with Born charges found by perturbation theory with r²SCAN.", "The strongest bonds set the cubic forces' share, which says little of a loosely held atom.", "The carriers' medians are weighted by the heat that each mode carries, and that of the free path needn't be the product of the other two. These medians follow whichever modes still carry the heat, so more scattering can raise them.", "Branches are counted from the lowest at each wavevector.", "The phonons' mesh has 1,089 wavevectors, and a listed mode's share of the heat is that of all its equivalent wavevectors together. The modes nearest Γ also stand for the longer waves that the mesh misses, so their shares, and those of the lowest frequencies, depend on the mesh.", "Tunnelling between branches is in the conductivity, and is left out of the shares of the heat and of the medians.", "Wavevectors q are in the reciprocal axes of the conventional cell.", "The remaining notes are on the crystal's structure and ground state.", "A real form can lie above another if it is made at high pressure or temperature. DFT can also misrank two forms, as r²SCAN puts rutile above anatase, and hcp Co above bcc.", "The gap in r²SCAN is typically 20 to 30% too narrow, by our tests."], "caution": "The crystal's structure or ground state is in some doubt; see the notes after the results.", "structure": {"cell": {"a": 4.915, "c": 16.156}, "sites": [["Lu", "6b", 0, 0, 0], ["B", "6a", 0, 0, 0.25], ["O", "18e", 0.2804, 0, 0.25]], "relaxed_in": "r²SCAN", "starting_structure": "a measured one from the Crystallography Open Database"}, "values": {"conductivity_W_per_m_K": 8.9, "conductivity_by_axis_W_per_m_K": {"a": 8.6, "b": 8.6, "c": 9.5}, "isotopically_pure_conductivity_W_per_m_K": 9.0, "conductivity_in_100_nm_grains_W_per_m_K": 5.3, "conductivity_by_axis_within_one_100_nm_grain_W_per_m_K": {"a": 5.4, "b": 5.4, "c": 4.9}, "frequency_below_which_heat_is_carried_in_100_nm_grains_cm-1": {"50%": 80, "90%": 185}, "percent_of_heat_by_the_lowest_three_branches_in_100_nm_grains": 64, "lattice_thermal_diffusivity_mm2_per_s": 3.7, "isochoric_heat_capacity_MJ_per_m3_K": 2.4, "heat_carriers": {"median_free_path_nm": 53, "median_speed_km_per_s": 2.7, "median_lifetime_ps": 17, "percent_of_heat_capacity_that_carries_half_the_heat": 0.84}, "frequency_below_which_heat_is_carried_cm-1": {"50%": 55, "90%": 145}, "percent_of_heat_by_frequency_cm-1": {"0 to 25": 8, "25 to 50": 34, "50 to 75": 21, "75 to 100": 13, "100 to 125": 8, "125 to 150": 6, "150 to 175": 2, "175 to 200": 1, "200 to 225": 1, "over 225": 5}, "percent_of_heat_by_branch": {"1": 24, "2": 24, "3": 30, "4": 5, "5": 7, "6": 2, "7 to 30": 8}, "modes_that_carry_the_most_heat": [{"branch": 3, "at": "q = (0, 0, 1/3)", "equivalent_wavevectors": 2, "frequency_cm-1": 35, "speed_km_per_s": 5.0, "lifetime_ps": 240, "percent_of_heat": 8.9}, {"branch": 3, "at": "q = (1/11, 0, 0)", "equivalent_wavevectors": 6, "frequency_cm-1": 47, "speed_km_per_s": 6.4, "lifetime_ps": 40, "percent_of_heat": 6.8}, {"branch": 2, "at": "q = (1/11, 0, 0)", "equivalent_wavevectors": 6, "frequency_cm-1": 25, "speed_km_per_s": 3.5, "lifetime_ps": 88, "percent_of_heat": 4.5}, {"branch": 1, "at": "q = (0, 1/11, 1/3)", "equivalent_wavevectors": 6, "frequency_cm-1": 29, "speed_km_per_s": 3.0, "lifetime_ps": 97, "percent_of_heat": 3.1}, {"branch": 2, "at": "q = (1/11, 0, 1/3)", "equivalent_wavevectors": 6, "frequency_cm-1": 27, "speed_km_per_s": 2.5, "lifetime_ps": 130, "percent_of_heat": 3.0}, {"branch": 3, "at": "q = (0, 1/11, 1/3)", "equivalent_wavevectors": 6, "frequency_cm-1": 55, "speed_km_per_s": 5.3, "lifetime_ps": 27, "percent_of_heat": 2.7}, {"branch": 1, "at": "q = (1/11, 0, 0)", "equivalent_wavevectors": 6, "frequency_cm-1": 22, "speed_km_per_s": 3.2, "lifetime_ps": 54, "percent_of_heat": 2.3}, {"branch": 3, "at": "q = (1/11, 0, 1/3)", "equivalent_wavevectors": 6, "frequency_cm-1": 62, "speed_km_per_s": 5.8, "lifetime_ps": 17, "percent_of_heat": 2.1}], "heat_capacity_weighted_anharmonic_linewidth_percent_of_frequency": 1.7, "cubic_forces_at_classical_thermal_displacements_percent_of_harmonic": 14, "four_phonon_percent_of_heat_carrying_phonons_scattering": 5, "tunnelling_percent_of_conductivity": 3}, "ground_state": {"method": "r²SCAN", "program": "dft", "energy_above_hull_meV_per_atom": 13, "magnetic_order": "none"}, "notes_on_the_results": {"notes": ["The conductivity would be 5% higher without four-phonon scattering, and 1% higher in the relaxation-time approximation.", "Our own correction for the longest sound waves, which phono3py's mesh samples poorly, gives 15% of the conductivity.", "The grains' walls are taken to scatter every phonon. The conductivity in grains includes 0.22 W/(m K) of tunnelling, which was calculated again with the walls' scattering added to the modes' widths. The values by axis within one grain include tunnelling.", "By the fitted force constants, the lowest optical mode at Γ is 104 cm⁻¹, moving the atoms mostly perpendicular to c, with 72% of its kinetic energy on Lu and 27% on O; and the lowest mode of the waves that double the cell, at q = (0, 1/2, 1), is 45 cm⁻¹, moving the atoms mostly perpendicular to c, with 90% of its kinetic energy on Lu. A mode can be low because its atoms are heavy, so these shares needn't show which atom is held most loosely.", "A separate calculation of its harmonic spectrum, by frozen waves, found no imaginary mode at its own wavevectors.", "The remaining notes are on the crystal's structure and ground state.", "The crystal lies 13 meV per atom above another structure of this formula, one built by analogy with a form of ErBO₃, in space group C2/c."]}, "run_times": {"this_property": ["Drawing of randomly displaced supercells: 1 s on 4 vCPUs (AMD EPYC).", "r²SCAN single point, 98 runs: from 5 s (30 atoms, 2×2×2 k-mesh) to 43 s (50 atoms, 12 k-points) on 4 vCPUs, summing to 25 min.", "r²SCAN single point (30 atoms, 12 k-points): 7 s on 16 vCPUs (AMD EPYC).", "r²SCAN single point (50 atoms, 6 k-points): 3 s on one H100 GPU.", "r²SCAN DFPT permittivity and Born charges with their ground state (10 atoms, 108 k-points, further k-points of its own for the field's response): 17 s on 4 vCPUs (Intel Xeon Platinum 8488C).", "phono3py and FourPhonon, phonon Boltzmann transport with three-phonon scattering and randomly sampled four-phonon processes, after a fit of force constants to given forces (10 atoms, 1,089 three-phonon q-points): 6.1 min on 16 vCPUs (AMD EPYC).", "Together these used 3.4 vCPU-hours and 3 s of an H100."]}}